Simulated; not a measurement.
{"formula": "KScO2", "space_group": "R-3m", "property": "elastic stiffness", "method": {"name": "r²SCAN, from the stresses under strains of about 1% with the atoms relaxed, at 0 K", "program": "dft", "known_error": "In our tests of r²SCAN on semiconductors and insulators without moments, the bulk modulus was typically 6% from the measured one (167 crystals), and the shear modulus 4%, mostly too high (57)."}, "notes": ["The constants are the independent ones, in Voigt's notation, with x along a and y in the plane of a and b.", "The first three moduli are a polycrystal's, as Hill's means of Reuss's and Voigt's bounds, and they give the sound speeds and the Debye temperature. The hydrostatic bulk modulus is a single crystal's, in the limit of zero pressure. The minimum conductivity is Cahill's estimate of what vibrations alone would carry in the same solid fully disordered, at high temperature, and isn't the crystal's.", "An elastically stable crystal can still have unstable vibrations.", "The remaining notes are on the crystal's structure and ground state.", "The gap in r²SCAN is typically 20 to 30% too narrow, by our tests."], "structure": {"cell": {"a": 3.213, "c": 18.314}, "sites": [["K", "3a", 0, 0, 0], ["Sc", "3b", 0, 0, 0.5], ["O", "6c", 0, 0, 0.226]], "relaxed_in": "r²SCAN", "starting_structure": "a calculated one from the Materials Project"}, "values": {"bulk_modulus_GPa": 109, "shear_modulus_GPa": 69.4, "young_modulus_GPa": 172, "poisson_ratio": 0.24, "elastically_stable": true, "elastic_constants_GPa": {"C11": 237, "C12": 66.1, "C13": 42.4, "C33": 211, "C44": 49.9, "C14": 8.8}, "density_g_per_cm3": 3.53, "hydrostatic_bulk_modulus_GPa": 109, "bulk_modulus_bounds_GPa": [109, 110], "shear_modulus_bounds_GPa": [66.2, 72.6], "universal_anisotropy_index": 0.5, "bulk_over_shear_modulus": 1.57, "young_moduli_along_x_y_z_GPa": [212, 212, 199], "linear_compressibilities_along_x_y_z_per_TPa": [2.79, 2.79, 3.62], "longitudinal_sound_speed_km_per_s": 7.56, "transverse_sound_speed_km_per_s": 4.43, "mean_sound_speed_km_per_s": 4.92, "debye_temperature_K": 612, "minimum_lattice_thermal_conductivity_W_per_m_K": 1.6}, "measured": ["Measured: density 3.46 g/cm³ (α-NaFeO2 type, powder)."], "ground_state": {"method": "r²SCAN", "program": "dft", "energy_above_hull_meV_per_atom": 0, "magnetic_order": "none"}, "run_times": {"this_property": ["r²SCAN relaxation in a fixed cell for the elastic constants, 4 runs (4 atoms, 432 k-points, 3 steps): 8 to 12 s each on 4 vCPUs (AMD EPYC), summing to 39 s."]}}